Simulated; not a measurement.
{"formula": "IrSbSe", "space_group": "P2_13", "property": "infrared spectrum", "method": {"name": "r²SCAN, from the harmonic vibrations at Γ and the Born charges", "program": "dft", "known_error": "In our tests of r²SCAN on 200 measured infrared and Raman lines of 41 crystals, half of the frequencies were within 1.6% and nine in ten within 7%, soft ones worst, but no intensity was compared with a measurement."}, "notes": ["By symmetry, the optical modes are 3A + 3E, seen in Raman spectra alone; and 8T, seen in both Raman and infrared spectra.", "Only a few kinds of bond are examined in naming a mode's motion, so it may also stretch others.", "The lines are at their harmonic, transverse frequencies. Stability away from Γ wasn't calculated. Intensities are areas, averaged over directions and for a mole of the formula as it's written. A relative one has the largest as 100, and is null where symmetry forbids the line. Only the main shares of the kinetic energy are given.", "The values leave out spin–orbit coupling.", "The remaining notes are on the crystal's structure and ground state.", "The gap in r²SCAN is typically 20 to 30% too narrow, by our tests."], "values": {"infrared_active_lines": 8, "strongest_line_cm-1": 221, "its_intensity_km_per_mol": 304, "total_intensity_km_per_mol": 576, "highest_polar_longitudinal_frequency_cm-1": 239, "lines": [{"frequency_cm-1": 104, "symmetry": "A", "relative_intensity": null, "raman_active": true, "kinetic_energy": "Sb 42%, Ir 42%, Se 16%"}, {"frequency_cm-1": 104, "symmetry": "T", "relative_intensity": 7, "raman_active": true, "kinetic_energy": "Ir 54%, Sb 30%, Se 16%"}, {"frequency_cm-1": 114, "symmetry": "E", "relative_intensity": null, "raman_active": true, "kinetic_energy": "Ir 66%, Sb 27%"}, {"frequency_cm-1": 151, "symmetry": "T", "relative_intensity": 5, "raman_active": true, "kinetic_energy": "Ir 92%"}, {"frequency_cm-1": 159, "symmetry": "T", "relative_intensity": 28, "raman_active": true, "kinetic_energy": "Sb 62%, Ir 29%"}, {"frequency_cm-1": 159, "symmetry": "A", "relative_intensity": null, "raman_active": true, "kinetic_energy": "Ir 56%, Sb 40%"}, {"frequency_cm-1": 182, "symmetry": "E", "relative_intensity": null, "raman_active": true, "kinetic_energy": "Se 61%, Sb 36%"}, {"frequency_cm-1": 191, "symmetry": "T", "relative_intensity": 44, "raman_active": true, "kinetic_energy": "Se 56%, Sb 36%", "motion": "stretches Ir–Sb and Ir–Se"}, {"frequency_cm-1": 208, "symmetry": "T", "relative_intensity": 1, "raman_active": true, "kinetic_energy": "Se 57%, Sb 24%, Ir 19%", "motion": "stretches Ir–Se"}, {"frequency_cm-1": 213, "symmetry": "E", "relative_intensity": null, "raman_active": true, "kinetic_energy": "Sb 37%, Se 32%, Ir 31%", "motion": "stretches Ir–Sb and Ir–Se"}, {"frequency_cm-1": 216, "symmetry": "T", "relative_intensity": 1, "raman_active": true, "kinetic_energy": "Sb 52%, Se 42%", "motion": "stretches Ir–Sb"}, {"frequency_cm-1": 217, "symmetry": "A", "relative_intensity": null, "raman_active": true, "kinetic_energy": "Se 81%, Sb 18%"}, {"frequency_cm-1": 221, "symmetry": "T", "relative_intensity": 100, "raman_active": true, "kinetic_energy": "Ir 35%, Se 35%, Sb 30%", "motion": "stretches Ir–Sb and Ir–Se"}, {"frequency_cm-1": 238, "symmetry": "T", "relative_intensity": 3, "raman_active": true, "kinetic_energy": "Se 63%, Sb 30%"}]}, "structure": {"cell": {"a": 6.229}, "sites": [["Ir", "4a", 0.254, 0.254, 0.254], ["Sb", "4a", 0.626, 0.626, 0.626], ["Se", "4a", 0.8703, 0.8703, 0.8703]], "relaxed_in": "r²SCAN", "starting_structure": "a calculated one from the Materials Project"}, "ground_state": {"method": "r²SCAN", "program": "dft", "energy_above_hull_meV_per_atom": 0, "magnetic_order": "none"}, "notes_on_the_results": {"notes": ["The Born charges, as means over directions and each element's atoms, are −3.89 for Ir, 3.63 for Sb and 0.26 for Se. A line's dipole needn't follow from the mean Born charges, since their principal values run from −5.30 to −3.18 for Ir and from 0.03 to 0.73 for Se. A flat surface's strongest phonon polariton, at which the permittivity is −1, lies at 233 cm⁻¹."]}, "run_times": {"this_property": ["r²SCAN DFPT Γ-point phonons, permittivity and Born charges with their ground state (12 atoms, 54 k-points, further k-points of its own for the field's response): 41 s on 16 vCPUs (AMD EPYC)."]}}